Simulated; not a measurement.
{"formula": "RbLiSm2S4", "space_group": "Cmcm", "property": "band gap", "method": {"name": "HSE06, without phonons or spin–orbit coupling", "program": "our DFT code", "known_error": "In our tests on six semiconductors with 4f electrons in the core, HSE06's gap was narrower than the measured one, mostly an edge of absorption, by 0.35 eV on average and by up to 0.6."}, "notes": ["HSE06's band edges were sought on its k-mesh, at points where the ground state's bands lie at or near their edges, and where its own levels pointed to a narrower gap. So a place that symmetry doesn't fix is usually taken from those bands, and is only rough.", "Real 4f levels can lie within the gap, and absorb light below it.", "Coordinates of k are in the reciprocal axes of the conventional cell.", "The remaining notes are on the crystal's structure and ground state.", "Sm is calculated as trivalent, with its 4f electrons held in the core, so their moment and levels are left out. Its PAW file is pslibrary's, regenerated with an added f projector that was set by agreement with VASP.", "Sm's empty 4f level may really lie below the conduction band, and narrow the gap."], "values": {"band_gap_eV": 2.67, "gap_type": "indirect", "valence_top_at": "Γ", "conduction_bottom_at": "zone-boundary point k = (0, 1, 0)", "least_direct_gap_eV": 2.72, "least_direct_gap_at": "near k = (0, 1, 0.33)"}, "structure": {"cell": {"a": 4.099, "b": 13.72, "c": 14.114}, "sites": [["Rb", "4c", 0, 0.1065, 0.25], ["Li", "4c", 0, 0.8313, 0.25], ["Sm", "8f", 0, 0.366, 0.0603], ["S", "4a", 0, 0, 0], ["S", "4c", 0, 0.4201, 0.25], ["S", "8f", 0, 0.2612, 0.6082]], "relaxed_in": "r²SCAN+rVV10", "starting_structure": "a calculated one from the Alexandria database"}, "ground_state": {"method": "r²SCAN+rVV10", "program": "our DFT code", "energy_above_hull_meV_per_atom": 0, "band_gap_eV": 2.1, "magnetic_order_without_4f_moments": "none"}, "run_times": {"this_property": ["Our DFT code, HSE06 single point with band energies (16 atoms, 24 k-points, bands at 5 k-points): 2.9 min on 16 vCPUs (Intel Xeon)."]}}